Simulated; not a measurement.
{"formula": "ZrO2", "space_group": "P4_2/nmc", "property": "point defect", "of": {"defect": "Zr vacancy"}, "method": {"name": "r²SCAN supercell at one k-point, searched from several starting structures in PBEsol, corrected for its size, and set against HSE06's band edges, with the energies of the states that are stable or nearly so from a larger supercell of 144 atoms", "program": "VASP 6.6.1, with our DFT code for the band edges and the permittivity, and pydefect 0.10.1 for the correction", "known_error": "This sort of defect wasn't checked systematically, but donors' levels deeper than 0.1 eV were 0.4 eV from measured ones on average, and anion vacancies' 0.6 eV; formation energies were 0.5 eV off for Schottky and Frenkel pairs, nearly all in halides, and a like calculation of neutral oxygen vacancies was 0.8 eV off; those tests had no larger supercell."}, "notes": ["Charges from +4 to −4 were calculated, in a supercell of 60 atoms whose images lie 9.6 Å apart. There, at one mean-value k-point, away from Γ, VASP relaxed 65 defect structures with PBEsol, and then, with r²SCAN, the best at each charge that the defect held. A relaxation stops, often at its first step in the second functional, once it is predicted to gain under 4 meV more in the first or 8 meV in the second, and that gain is counted. One that runs out of steps may have up to 50 meV left. The size correction (after Kumagai and Oba) uses a static permittivity of 18 to 75 by axis.", "The remaining notes are on the crystal's structure and ground state.", "The gap in r²SCAN is typically 20 to 30% too narrow, by our tests."], "caution": "Some of these results are doubtful; see the notes after them.", "structure": {"origin_choice": 2, "cell": {"a": 3.601, "c": 5.228}, "sites": [["Zr", "2a", 0.75, 0.25, 0.75], ["O", "4d", 0.25, 0.25, 0.0532]], "relaxed_in": "r²SCAN", "starting_structure": "a calculated one from the Materials Project"}, "values": {"host_band_gap_eV": 5.71, "stable_charges": null, "transition_levels": [{"charges": "+4/+2", "above_valence_band_eV": null, "below_conduction_band_eV": null}, {"charges": "+2/+1", "above_valence_band_eV": null, "below_conduction_band_eV": null}, {"charges": "+1/0", "above_valence_band_eV": null, "below_conduction_band_eV": null}, {"charges": "0/-4", "above_valence_band_eV": null, "below_conduction_band_eV": null}], "formation_energy_with_fermi_level_at_valence_band_top_eV": {"+4": null, "+2": null, "+1": 4.51, "0": null, "-1": 8.76, "-4": 13.65}, "formation_energy_with_fermi_level_in_mid_gap_eV": 2.24, "growth_for_these_energies": {"favours_the_defect": "most", "chemical_potentials_from_elements_at_0_K_eV": {"Zr": -8.95}, "in_equilibrium_with": ["O₂ gas at 1000 K and 1 bar"]}, "opposite_growth": {"chemical_potentials_from_elements_at_0_K_eV": {"Zr": -0.47}, "in_equilibrium_with": ["solid ZrO (structure by analogy)"], "adds_to_formation_energy_eV": 8.47}, "unpaired_electrons": {"+4": 0, "+2": 0, "+1": 1, "0": 2, "-4": 0}}, "ground_state": {"method": "r²SCAN", "program": "our DFT code", "energy_above_hull_meV_per_atom": 27, "magnetic_order": "none"}, "notes_on_the_results": {"notes": ["Aligned by the mean electrostatic potential, HSE06's valence-band top lies 0.73 eV below r²SCAN's, and its conduction-band bottom 0.39 eV above r²SCAN's, whose gap is 4.59 eV with the supercell's settings. Unless it is said below, a deep level stays put while those edges move, so its depth changes by that edge's shift.", "With r²SCAN, VASP also relaxed the states that are stable or nearly so in a larger supercell, of 144 atoms whose images lie 12.7 Å apart, and corrected them likewise. That changed their energies by +0.65 eV at +4, +0.33 eV at +1, −0.09 eV at −1 and +0.33 eV at −4. The results include those changes, while the structures, the relaxation that follows a capture and the energy of any state that wasn't run there are the first cell's. Counting from the valence-band top, the first cell alone gave (+4/+1) at 1.28 eV; (+1/0) at 1.81 eV; (0/−4) at 1.84 eV. Not all of that is settled. A still larger cell might move (+4/+1), (+1/0) and the formation energy by up to as much again, either way.", "Not every state passed its checks in the larger supercell: at a charge of +3, not every run there finished and came to rest; at a charge of +2, its atoms both began and ended in another arrangement there than the first cell's; at a charge of 0, its atoms both began and ended in another arrangement there than the first cell's; at a charge of −2, its atoms both began and ended in another arrangement there than the first cell's; at a charge of −3, the spin lay on other atoms there, or was shared otherwise among them. So that cell gives no settled energy at a charge of +3, +2, 0, −2 or −3. Any figure for those charges is only rough, and takes its change from the nearest states that passed, as +0.65 eV at +3, +0.33 eV at +2, +0.12 eV at 0, −0.09 eV at −2 and +0.33 eV at −3. That leaves the list of stable charges and the levels (+4/+1), (+1/0) and (0/−4) unsettled.", "The structure changes from the first supercell to the larger, by about 0.5 Å at a charge of +4, 0.3 Å at a charge of +1 and 0.3 Å at a charge of −1. So the energy at such a charge is that of the new form, while any structure that is described for it is the first cell's, which a larger crystal may not have.", "At so high a charge as +4 and −4, a cell of twice the volume isn't known to be more accurate than the first, so what rests on its change there is less sure.", "At a charge of −4, its 8 nearest O (at first 2.07 to 2.40 Å away) move about 0.2 Å outwards. At a charge of 0, with two unpaired electrons and 92% of the atoms' spin on two O, one O atom nearby moves 1.8 Å, into the empty site, and then has 1 O at 1.22 Å. At a charge of +1, with one unpaired electron and 87% of the atoms' spin on three O, one O atom nearby moves 2.3 Å, into the empty site, and then has 2 O at 1.34 to 1.37 Å. At a charge of +4, one O atom nearby moves 2.1 Å, into the empty site, and then has 2 O at 1.33 to 1.37 Å, while one other O atom moves 1.5 Å, and 5 atoms have between them formed 3 O–O bonds of 1.33 to 1.37 Å.", "At a charge of −2 it or the atoms near it can rearrange, but the best such structure that was found seems to miss being stable by 0.11 eV (which isn't settled) where it comes nearest: one O atom nearby moves 1.2 Å towards the site, and then has 1 O at 1.49 Å.", "No figures are given for its capture of an electron at a charge of +1, since the larger supercell changed the energies of the two charges very unequally, but the atoms' relaxation between them was calculated only in the smaller one.", "At a charge of +1, 0 and −1 at least one starting structure didn't settle, or rearranged the whole cell, and is left out. At a charge of −2 or above, the vacancy's holes can bond the anions around it in many ways. So further starting structures brought those anions together, or moved one towards the empty site. The most promising new structures, if any, were also relaxed in r²SCAN, and count where it finds them clearly lower. A still lower one isn't ruled out.", "Where this defect's charge is +4, +3, +2, +1 or −2, an atom has left its site, or a carrier lies some way off, so the defect has no clear centre. The size correction's point charge is then put at whichever of several places, among the defect's parts, makes the correction largest. One point charge describes so extended a defect only roughly, so those energies and their levels are less sure.", "This method gives each carrier all of its band edge's move from r²SCAN to HSE06, or none of it, though a carrier may really take a part. Carriers that several atoms near the defect share, or that spread widely only in the larger supercell, are given none, which may leave the calculated state too low at a charge of +4, +3, +2, +1, 0 and −1. So the energy at a charge of +4 or +2 turns on that, and isn't settled. That leaves the list of stable charges and the level (+4/+1) unsettled.", "The closed shell at a charge of +2 came out unstable beside a stable open one, from whose structure it wasn't started. So a lower form or spin of it may have been missed, and its energy and levels aren't settled.", "These numbers aren't settled, and are only for information. The charges that came out stable are +4, +1, 0 and −4. With the Fermi level at the valence-band top, the formation energy came out at 1.00 eV at a charge of +4, 2.40 eV at +3, 3.44 eV at +2, 6.11 eV at 0, 9.99 eV at −2 and 12.39 eV at −3. A localised carrier's energy is from an orbital of the distorted cell without it, and moves with its band edge from r²SCAN to HSE06. Counted from the valence-band top, the runs put the level (+4/+1) at 1.17 eV, the level (+1/0) at 1.60 eV and the level (0/−4) at 1.89 eV.", "O₂ is taken as no richer than at 1000 K and 1 bar, and all else is at 0 K. With the Fermi level less than 2.29 eV below the conduction-band bottom its energy is below zero, so it would form until it had pushed the Fermi level back.", "The size correction reaches 2.2 eV in the first supercell, so the energy at a charge of −4 is less sure. Its structure at a charge of +2 isn't described here, and may differ by bonds that are broken or made. Each charge's spin was chosen at a k-point that splits degenerate levels, and in PBEsol unless another came close there, so a higher one may be the true one. Only the nearest neighbours are listed, so longer bonds may be left out. HSE06 often makes so wide a gap too narrow, by a few tenths of an eV or, in the widest, by over 2 eV, so levels may lie further from one edge or both than is given, and one just inside the true gap may be missed. The edges' error also passes into the formation energies of charged states, and of those with a shallow or localised carrier.", "Any figure here that rests on the energy at a charge of +4 may be only rough. The size correction takes the defect for one point charge, which fits at least one of its states there poorly.", "The remaining notes are on the crystal's structure and ground state.", "The crystal lies 27 meV per atom above another structure of this formula, a measured one (COD 2300296) in space group P2_1/c."]}, "run_times": {"this_property": ["Our DFT code, r²SCAN single point (6 atoms, 150 k-points): 6 s on 4 vCPUs (Intel Xeon).", "Our DFT code, HSE06 single point with band energies (6 atoms, 72 k-points, bands at 4 k-points): 11 s on 16 vCPUs (AMD EPYC).", "Our DFT code, r²SCAN single point with band energies (6 atoms, 256 k-points, bands at 4 k-points): 9 s on 4 vCPUs (Intel Xeon).", "Our DFT code, r²SCAN DFPT Γ-point phonons, permittivity and Born charges with their ground state (6 atoms, 150 k-points, further k-points of its own for the field's response): 19 s on 4 vCPUs (AMD EPYC).", "pydefect, finite-size charge corrections, 82 runs: 2 to 4 s each on 4 vCPUs, summing to 3.0 min.", "Its runs, timed or not, include those on the perfect crystal, and any on an element, but not those behind its hull of competing phases."]}}